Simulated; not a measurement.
{"formula": "Y4SbP2", "space_group": "Cmcm", "property": "magnetic ground state among collinear orders", "method": {"name": "r²SCAN+rVV10", "program": "dft", "known_error": "On metals with no moment on V to Ni or in an f shell in our tests, it told rightly whether a magnet has a net moment or is an antiferromagnet in 4 of 7, gave moments to 7 of 18 that have no magnetic order, and made weak magnets' moments several times too large. Its competing phases and elements may have used any of our builds. Put on one zero, their energies agreed within 0.13 meV per atom in nine of ten, but about one magnetic run in fifty ended in another state."}, "notes": ["The moments are spins alone, and a site's is that within a sphere whose radius is about 0.4 of its atom's shortest bond.", "A label such as Y2 counts that element's sites, in the structure's order.", "The values leave out spin–orbit coupling."], "caution": "Some of these results are doubtful; see the notes after them.", "values": {"magnetic_order": "antiferromagnetic", "kind_of_order_is_decided_in_this_method": true, "net_moment_μB_per_formula_unit": 0.0, "site_moments_μB": {"Y2": [0.07, -0.07], "Y3": [0.05, -0.05]}, "list_of_orders": [{"order": "the ground state's order", "energy_meV_per_magnetic_atom": -5.2}, {"order": "parallel spins", "energy_meV_per_magnetic_atom": 0}, {"order": "no moments", "energy_meV_per_magnetic_atom": 8.1}]}, "structure": {"cell": {"a": 4.079, "b": 13.169, "c": 13.429}, "sites": [["Y", "4a", 0, 0, 0], ["Y", "4c", 0, 0.4381, 0.25], ["Y", "8f", 0, 0.2652, 0.6162], ["Sb", "4c", 0, 0.1088, 0.25], ["P", "8f", 0, 0.3663, 0.06]], "relaxed_in": "r²SCAN+rVV10", "starting_structure": "a calculated one from the Alexandria database"}, "ground_state": {"method": "r²SCAN+rVV10", "program": "dft", "energy_above_hull_meV_per_atom": 21}, "notes_on_the_results": {"notes": ["By their coarse meshes of k-points, the list's energies can be several meV off.", "Spins are parallel out to 4.08 Å, and opposed in all of the Y2–Y3 pairs at 4.30 Å and in none at 5.42 Å. The spins form (010) layers 1.6 to 2.5 Å apart, three up and three down. Only some starts reach its moments, and DFT often gives such a metal moments that the real one lacks, so this one's may not be real.", "This is the lowest state found from eight collinear starts. The list's distances and energies, per magnetic atom, are from rougher runs with fewer k-points, on the structure relaxed from parallel spins. With the full k-points, and relaxed only where that promised a gain, this state lies 5.5 meV per magnetic atom below parallel spins. Relaxing this order promised next to no gain, so its structure is the one to which the parallel start relaxed. Most of the moment lies outside the spheres of the atoms that count as magnetic, so these energies aren't couplings between those atoms' spins. The atoms that count as magnetic here are 3/4 of the Y."]}}